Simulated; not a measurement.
{"formula": "C16H20MnN10O4S2", "space_group": "P-1", "property": "band gap", "method": {"name": "HSE06, without phonons or spin–orbit coupling", "program": "dft", "known_error": "In our tests on eight chalcogenides of divalent manganese, HSE06 missed the measured gap by 0.3 eV on average, and was about 1 eV too narrow in the one oxide."}, "notes": ["The least direct gap is taken within one spin.", "Excitations within a partly filled d shell can absorb light far below this gap.", "Coordinates of k are in the reciprocal axes of the conventional cell.", "The remaining notes are on the crystal's structure and ground state.", "r²SCAN+rVV10 can choose the wrong magnetic order, or give one to a crystal that really has none."], "caution": "The crystal's structure or ground state is in some doubt; see the notes after the results.", "values": {"band_gap_eV": 3.32, "gap_type": "between opposite spins", "valence_top_at": "zone-boundary point k = (0, 0, 0.5)", "conduction_bottom_at": "Γ", "least_direct_gap_eV": 3.33, "least_direct_gap_at": "zone-boundary point k = (0, 0, 0.5)"}, "structure": {"cell": {"a": 6.493, "b": 9.223, "c": 10.156, "alpha": 66.63, "beta": 79.55, "gamma": 73.78}, "sites": [["Mn", "1a", 0, 0, 0], ["C", "2i", 0.0691, 0.2109, 0.3404], ["C", "2i", 0.111, 0.7107, 0.302], ["C", "2i", 0.2, 0.621, 0.4329], ["C", "2i", 0.2738, 0.2808, 0.9251], ["C", "2i", 0.317, 0.8961, 0.245], ["C", "2i", 0.3501, 0.6743, 0.4717], ["C", "2i", 0.4153, 0.8134, 0.3743], ["C", "2i", 0.4215, 0.1249, 0.5979], ["O", "2i", 0.0744, 0.847, 0.6737], ["O", "2i", 0.2464, 0.848, 0.8946], ["N", "2i", 0.1197, 0.3476, 0.2445], ["N", "2i", 0.1653, 0.8483, 0.2099], ["N", "2i", 0.1809, 0.1333, 0.4603], ["N", "2i", 0.1978, 0.1712, 0.9454], ["N", "2i", 0.3306, 0.1983, 0.479], ["H", "2i", -0.0094, 0.674, 0.2687], ["H", "2i", 0.0435, 0.4045, 0.1533], ["H", "2i", 0.1406, 0.0296, 0.5375], ["H", "2i", 0.1526, 0.5102, 0.5039], ["H", "2i", 0.1894, 0.8184, 0.8278], ["H", "2i", 0.2484, 0.3814, 0.2557], ["H", "2i", 0.3417, 0.7515, 0.955], ["H", "2i", 0.3622, 1.0053, 0.1669], ["H", "2i", 0.3798, 0.016, 0.6813], ["H", "2i", 0.4163, 0.6101, 0.5754], ["S", "2i", 0.377, 0.4328, 0.8989]], "relaxed_in": "r²SCAN+rVV10", "starting_structure": "a measured one from the Crystallography Open Database"}, "ground_state": {"method": "r²SCAN+rVV10", "program": "dft", "energy_above_hull_meV_per_atom": 193, "band_gap_eV": 1.66, "magnetic_order": "ferromagnetic", "kind_of_order_is_decided_in_this_method": false}, "notes_on_the_results": {"notes": ["The valence top is in the majority spin, and the conduction bottom in the other.", "The remaining notes are on the crystal's structure and ground state.", "Its volume ends 7% smaller than in the measured structure from which it began. The calculation leaves out thermal and zero-point expansion.", "The magnetic order is undecided, since the lowest states are too close to rank with confidence."]}, "run_times": {"this_property": ["HSE06 single point with band energies (53 atoms, 18 k-points, bands at 6 k-points, spin-polarised): 45 s on 32 vCPUs (AMD EPYC)."]}}